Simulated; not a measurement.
{"formula": "C8H4O4Sn", "space_group": "C2", "property": "spin–orbit splittings at the band edges", "method": {"name": "r²SCAN with spin–orbit coupling", "program": "dft", "known_error": "In our tests on 11 semiconductors with no atom heavier than tellurium, r²SCAN's split-off energies were typically 5% under the measured ones (in Carrier and Wei, arXiv:cond-mat/0403409), while its gaps are usually too narrow, and its spin splittings have had only one test against measurement (Sakano et al., arXiv:1205.3005)."}, "notes": ["The bands, and so the gap, were made self-consistent with spin–orbit coupling, with no atom moved.", "Coordinates of k are in the reciprocal axes of the conventional cell.", "The remaining notes are on the crystal's structure and ground state.", "The gap in r²SCAN+rVV10 is typically 20 to 30% too narrow, by our tests."], "values": {"r²SCAN_gap_without_the_coupling_eV": 2.65, "r²SCAN_gap_with_the_coupling_eV": 2.64, "valence_top_at": "near k = (0, 0.42, 0.04)", "conduction_bottom_at": "zone-boundary point k = (0.5, 0.5, −0.5)", "valence_spin_splitting_meV": 3, "conduction_spin_splitting_meV": 0, "conduction_spin_splitting_coefficient_α_eV_Å": "under 0.05"}, "structure": {"cell": {"a": 14.114, "b": 4.783, "c": 12.671, "beta": 118.56}, "sites": [["Sn", "4c", 0.1362, -0.0147, 0.045], ["H", "4c", 0.0849, 0.0389, 0.6417], ["H", "4c", 0.0999, 0.2273, 0.473], ["H", "4c", 0.2079, 0.6442, 0.296], ["H", "4c", 0.247, 0.0349, 0.4395], ["C", "4c", 0.0199, 0.3993, 0.1557], ["C", "4c", 0.02, 0.9506, 0.6536], ["C", "4c", 0.0401, 0.6277, 0.244], ["C", "4c", 0.0428, 0.739, 0.7377], ["C", "4c", 0.0839, 0.057, 0.4101], ["C", "4c", 0.1445, 0.7332, 0.3102], ["C", "4c", 0.1572, 0.6424, 0.8043], ["C", "4c", 0.1663, 0.9492, 0.3916], ["O", "4c", 0.0736, 0.2927, 0.8946], ["O", "4c", 0.0969, 0.3326, 0.1366], ["O", "4c", 0.1935, 0.4832, 0.7549], ["O", "4c", 0.2189, 0.742, 0.9101]], "relaxed_in": "r²SCAN+rVV10", "starting_structure": "a measured one from the Crystallography Open Database"}, "ground_state": {"method": "r²SCAN+rVV10", "program": "dft", "energy_above_hull_meV_per_atom": 233, "magnetic_order": "none"}, "notes_on_the_results": {"notes": ["Without the coupling, neither edge is a threefold level that lies clear of the other bands, so no split-off energy is given.", "Spins at the valence edge: the band's two branches lie 2.6 meV apart. The edge is a valley away from the k-points at which time reversal makes them meet, so it has no linear coefficient.", "Spins at the conduction edge: the band's two branches lie within 1 meV of each other. Near the zone-boundary point k = (0.5, 0.5, −0.5) they have no splitting that is linear in k, or one with a coefficient under 0.05 eV Å. The fit gives about 0.018, which is too small to be resolved here."]}, "run_times": {"this_property": ["r²SCAN single point (34 atoms, 30 k-points): 20 s on 4 vCPUs (AMD EPYC).", "r²SCAN single point (34 atoms, 108 k-points): 15 s on 16 vCPUs (AMD EPYC).", "r²SCAN single point with band energies, 3 runs (34 atoms, 30 k-points): from 12 s (bands at 15 k-points) to 20 s (bands at 65 k-points) on 16 vCPUs (AMD EPYC), summing to 47 s.", "r²SCAN+SOC single point with band energies (34 atoms, 30 k-points, with a search for the band edges over many further k-points): 69 s on 16 vCPUs (AMD EPYC).", "Together these used 36 vCPU-minutes."]}}